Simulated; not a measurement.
{"subject": "a clean grain boundary", "material": "W (bcc)", "boundary": "Σ59 (7-13)[11-2] symmetric tilt boundary", "method": "Plane-wave PAW DFT in our DFT code, at 0 K, without vibrations or spin–orbit coupling. The cell is a periodic bicrystal of 124 atoms, with two equivalent boundaries about 13 Å apart. r²SCAN relaxed its atoms (to 0.01 eV/Å, from a shaken start in place of the program's test for saddles) and its third vector, with the other two held at r²SCAN's bulk lattice. The boundary's energy is the bicrystal's excess over the perfect crystal, on the same k-points in the plane. The work of separation is the energy to part one boundary into two faces in the same repeat, so it has no plastic work and no larger reconstruction. The faces are as the cut leaves them, and may keep part of the boundary. r²SCAN relaxed the faces on a coarser mesh, and their energy is on the bicrystal's. The values in PBEsol and RPBE are single points on r²SCAN's structures, scaled evenly to each method's own bulk volume. The bicrystal's mesh has 48 k-points, a Gaussian smearing of 0.15 eV is extrapolated to none, and the smooth cutoff's middle is 450 eV in r²SCAN, 450 eV in PBEsol and 450 eV in RPBE. The search for lower electronic states was on for these energies.", "search": "Potentials only proposed the structures. 1,326 trials, many with annealing, varied the grains' slide and the boundary's number of atoms, in repeats of up to 2 coincidence cells. Most ran on the learned potential NEP89, and the learned potential PET-MAD ranked the best. The first two searches, which were independent, ended on the same energy. r²SCAN relaxed 4 candidates, and this is the lowest that ended soundly, or the simplest within 0.003 J/m² plus 0.7% of it. The cut is the weakest that the potential found among 122 flat and wavy ones, with the two weakest compared in r²SCAN.", "lab_check": "This sort missed its lab check, of clean boundaries in metals. The median of three of our higher-energy boundaries stood for a polycrystal. The energies were measured hot, and ours are at 0 K. Works of separation are unchecked.", "our_tests": "These are of samples from all our crystals. Of 62 boundaries searched again, about three times as long and from other seeds, 4 fell by 3 to 5% in energy and no other by over 1%. In 30, grains 1.7 times as thick changed the energy by 1.3% on average (at most 6.5%), and the excess volume by 0.03 Å (10% of its mean). Relaxing 13 again, with no symmetry and the program's own tolerances and test for saddles, left 12 within 0.5%, while one grain of the other transformed. On six, VASP's r²SCAN was within 3% of our DFT code's in the work of separation, and in the energy within 4%, or 0.003 J/m² for a twin of 0.02.", "geometry": {"relation": "The upper grain is the lower one turned by 180° about the boundary's normal.", "disorientation_deg": 46.0, "lower_grain's_directions": {"x": "[11-2]", "y": "[-1 17 8]"}, "r²SCAN_lattice_constants_A": [3.169, 3.169, 3.169], "in_series": ["symmetric tilt about [11-2], at 85.1° (the tilt angle, which is 0° on (1-10))"]}, "boundary_energy_J_m2": {"r²SCAN": 3.042, "PBEsol": 2.909, "RPBE": 2.705}, "work_of_separation_J_m2": {"r²SCAN": 5.02, "PBEsol": 5.23, "RPBE": 4.35}, "agreement": "The methods agree on the sign of the boundary's energy, and span 11% of r²SCAN's value. The methods agree on the sign of the work of separation, and span 18% of r²SCAN's value.", "r²SCAN_plain_faces": {"about": "r²SCAN relaxed the perfect crystal's slab, 14 Å thick or more and in its smallest repeat, at the flat cut on this plane that the potential found weakest. Where the grains' planes differ, it's the mean of their two slabs. The work to those faces is the work of that cleaving less the boundary's energy.", "work_of_cleaving_the_perfect_crystal_J_m2": 8.04, "work_of_separation_to_those_faces_J_m2": 5.0}, "r²SCAN_form": {"about": "A bond joins atoms within 3.83 Å. An atom is disturbed if its nearest shells, of twelve or more atoms, lie, as a root mean square, over a tenth of the shortest bond from their places in either grain. A hole's radius is the distance from its middle to the nearest nucleus. Counts are for one boundary.", "excess_volume_A3_per_A2": 0.36, "repeat_in_coincidence_cells": 1, "repeat's_area_A2": 77.1, "the_boundary's_plane_is": "no mirror or glide plane", "disturbed_atoms_per_nm2": 32.4, "net_bonds_missing_per_nm2": 13.0, "bonds_cut_in_separation_per_nm2": 51.9, "shortest_distances_A": {"bicrystal": {"W–W": 2.45}, "bulk": {"W–W": 2.74}}, "roomiest_hole's_radius_A": {"bicrystal": 2.3, "bulk": 1.77}}, "r²SCAN_sites": {"about": "The 12 most disturbed of the boundary's unlike sites, and then the bulk's.", "columns": ["element", "height_over_the_boundary_A", "in_each_repeat", "bonds", "shortest_bond_A", "mean_bond_A", "voronoi_volume_A3", "bader_charge_e"], "rows": [["W", 0.35, 1, 11, 2.48, 2.82, 16.0, -0.2], ["W", 0.39, 1, 12, 2.57, 2.89, 16.5, -0.13], ["W", 0.38, 1, 13, 2.64, 2.98, 18.1, 0.08], ["W", 0.63, 1, 16, 2.66, 3.17, 19.4, 0.12], ["W", 0.47, 1, 15, 2.71, 3.08, 18.2, 0.12], ["W", -0.82, 1, 13, 2.51, 2.98, 16.9, -0.1], ["W", -0.88, 1, 13, 2.62, 3.01, 17.9, 0.05], ["W", -0.81, 1, 13, 2.45, 2.92, 15.8, -0.07], ["W", 0.9, 1, 14, 2.67, 3.09, 18.9, 0.03], ["W", 1.69, 1, 12, 2.62, 2.9, 17.1, 0.01], ["W", 1.57, 1, 13, 2.45, 2.94, 15.9, -0.06], ["W", -1.14, 1, 13, 2.67, 3.03, 18.7, -0.01], ["W", "bulk", null, 14, 2.74, 2.93, 15.9, 0.0]]}, "r²SCAN_other_forms": [{"repeat_in_coincidence_cells": 1, "boundary_energy_J_m2": 3.076, "excess_volume_A3_per_A2": 0.36}, {"repeat_in_coincidence_cells": 1, "boundary_energy_J_m2": 3.094, "excess_volume_A3_per_A2": 0.36}], "r²SCAN_structure": {"about": "The relaxed bicrystal, in Cartesian Å. One boundary lies at z = 13.15, and the other at about 0.", "cell": [[7.762, 0.0, 0.0], [1.294, 9.937, 0.0], [0.0, 0.0, 26.299]], "atoms": ["W 5.79 0.61 0.35", "W 5.64 7.88 0.38", "W 1.90 4.21 0.39", "W 0.66 1.41 0.47", "W 4.55 4.90 0.63", "W 8.42 8.30 0.90", "W 3.10 1.83 1.57", "W 6.97 5.40 1.62", "W 3.14 8.95 1.69", "W 5.70 2.66 1.94", "W 1.86 6.18 2.07", "W 5.73 9.64 2.42", "W 0.54 3.24 2.57", "W 4.43 6.78 2.70", "W 7.06 0.39 2.94", "W 3.14 3.98 3.18", "W 7.04 7.48 3.32", "W 1.82 1.06 3.62", "W 5.71 4.62 3.78", "W 1.85 8.14 3.95", "W 4.46 1.76 4.24", "W 8.33 5.29 4.41", "W 4.44 8.81 4.61", "W 7.02 2.42 4.82", "W 3.14 5.97 5.00", "W 7.04 9.49 5.22", "W 1.85 3.10 5.44", "W 5.73 6.63 5.62", "W 0.55 0.23 5.85", "W 4.43 3.78 6.06", "W 8.31 7.31 6.23", "W 3.13 0.91 6.47", "W 7.02 4.44 6.66", "W 3.13 7.98 6.86", "W 5.73 1.59 7.09", "W 1.84 5.12 7.30", "W 5.73 8.65 7.47", "W 0.54 2.26 7.72", "W 4.43 5.78 7.90", "W 8.32 9.34 8.10", "W 3.12 2.94 8.33", "W 7.01 6.46 8.51", "W 1.83 0.07 8.73", "W 5.72 3.60 8.96", "W 1.84 7.14 9.13", "W 4.44 0.76 9.31", "W 8.28 4.27 9.56", "W 4.40 7.80 9.70", "W 7.02 1.42 10.02", "W 3.13 4.96 10.20", "W 7.05 8.51 10.32", "W 1.81 2.08 10.62", "W 5.71 5.55 10.79", "W 1.83 9.17 11.02", "W 4.44 2.79 11.22", "W 8.33 6.36 11.34", "W 4.51 9.91 11.44", "W 6.95 3.41 12.01", "W 3.08 6.94 12.08", "W 5.75 0.52 12.27", "W 1.76 4.02 12.33", "W 5.64 7.62 12.34", "W 3.26 9.33 13.50", "W 3.41 2.06 13.53", "W 7.15 5.73 13.54", "W 8.40 8.52 13.62", "W 4.50 5.03 13.77", "W 0.64 1.64 14.05", "W 5.96 8.11 14.72", "W 2.09 4.54 14.77", "W 5.92 0.99 14.84", "W 3.36 7.27 15.09", "W 7.20 3.76 15.22", "W 3.33 0.30 15.57", "W 8.52 6.69 15.72", "W 4.62 3.15 15.85", "W 2.00 9.55 16.09", "W 5.92 5.96 16.33", "W 2.02 2.45 16.47", "W 7.24 8.88 16.77", "W 3.34 5.32 16.93", "W 7.21 1.79 17.10", "W 4.60 8.18 17.39", "W 0.73 4.65 17.56", "W 4.62 1.13 17.76", "W 2.04 7.51 17.97", "W 5.92 3.97 18.15", "W 2.02 0.44 18.37", "W 7.21 6.84 18.59", "W 3.33 3.31 18.77", "W 8.51 9.71 19.00", "W 4.63 6.16 19.21", "W 0.74 2.63 19.38", "W 5.92 9.03 19.62", "W 2.04 5.49 19.81", "W 5.92 1.96 20.01", "W 3.32 8.35 20.24", "W 7.22 4.82 20.45", "W 3.33 1.29 20.62", "W 8.51 7.68 20.87", "W 4.63 4.16 21.05", "W 0.74 0.60 21.25", "W 5.94 7.00 21.48", "W 2.05 3.48 21.66", "W 7.22 9.87 21.88", "W 3.34 6.34 22.11", "W 7.21 2.79 22.28", "W 4.61 9.17 22.46", "W 0.78 5.67 22.71", "W 4.65 2.14 22.85", "W 2.03 8.51 23.17", "W 5.92 4.98 23.35", "W 2.01 1.43 23.47", "W 7.25 7.86 23.77", "W 3.34 4.38 23.94", "W 7.22 0.76 24.17", "W 4.62 7.14 24.37", "W 0.72 3.58 24.49", "W 4.55 0.03 24.59", "W 2.11 6.52 25.16", "W 5.98 3.00 25.23", "W 3.31 9.42 25.42", "W 7.29 5.92 25.48", "W 3.42 2.32 25.49"]}, "run_times": ["search for the boundary's low forms, on the learned potential NEP89 (in LAMMPS) and the learned potential PET-MAD, 2 runs: 419 to 541 s each on 16 vCPUs (AMD EPYC, Intel Xeon).", "r²SCAN relaxation of the bulk, in our DFT code (1 atoms): 18 s on 16 vCPUs (AMD EPYC).", "r²SCAN relaxation of one form of the boundary, with single points of it and of the perfect crystal, in our DFT code, 3 runs (122 to 124 atoms): 756 to 1,329 s each on 16 vCPUs (AMD EPYC, Intel Xeon, Intel Xeon 6975P-C).", "r²SCAN relaxation of one form of the boundary, with single points of it and of the perfect crystal, in our DFT code (244 atoms): 989 s on 32 vCPUs (AMD EPYC).", "r²SCAN single points of the bicrystal and the perfect crystal, in our DFT code, 3 runs (122 to 124 atoms): 1,971 to 4,397 s each on 32 vCPUs (AMD EPYC 9755, Intel Xeon).", "search for the weakest cut, on the learned potential PET-MAD (124 atoms): 111 s on 16 vCPUs (AMD EPYC).", "r²SCAN relaxation and single point of the cleaved cell, in our DFT code, 2 runs (124 atoms): 3,007 to 3,013 s each on 32 vCPUs (AMD EPYC 9755).", "PBEsol relaxation of the bulk, in our DFT code (1 atoms): 13 s on 16 vCPUs (AMD EPYC).", "PBEsol single points of the bicrystal and the perfect crystal, in our DFT code, in which at least one calculation stopped for want of memory: 1,680 s on 16 vCPUs (Intel Xeon).", "PBEsol single points of the bicrystal and the perfect crystal, in our DFT code (124 atoms): 1,904 s on 32 vCPUs (AMD EPYC 9755).", "PBEsol single point of the cleaved cell, in our DFT code (124 atoms): 814 s on 32 vCPUs (Intel Xeon).", "RPBE relaxation of the bulk, in our DFT code (1 atoms): 14 s on 16 vCPUs (AMD EPYC).", "RPBE single points of the bicrystal and the perfect crystal, in our DFT code, in which at least one calculation stopped for want of memory: 1,904 s on 16 vCPUs (Intel Xeon).", "RPBE single points of the bicrystal and the perfect crystal, in our DFT code (124 atoms): 2,721 s on 32 vCPUs (AMD EPYC 9755).", "RPBE single point of the cleaved cell, in our DFT code (124 atoms): 1,889 s on 32 vCPUs (Intel Xeon).", "search for the perfect crystal's weakest flat cut, on the learned potential PET-MAD (68 atoms): 20 s on 8 vCPUs (AMD EPYC).", "r²SCAN relaxation and single point of the cleaved cell, in our DFT code (68 atoms): 1,264 s on 16 vCPUs (Intel Xeon)."]}